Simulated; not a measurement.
{"formula": "ZnSnAs2", "space_group": "I-42d", "property": "an insulator's quasiparticle gap, with spin–orbit coupling", "method": {"name": "G₀W₀ with spin–orbit coupling, starting from the crystal as relaxed in r²SCAN+rVV10", "program": "dft", "run_in": "G₀W₀ with spin–orbit coupling", "as_run": ["G₀W₀ from r²SCAN, by the DFT code, on the structure that r²SCAN+rVV10 relaxed in the DFT code, with the screening's full dependence on frequency and without phonons. Each band edge is then moved as spin–orbit coupling moves it in r²SCAN."], "by_quantity": ["band gap, least direct gap: G₀W₀ from r²SCAN, plus r²SCAN's shift by spin–orbit coupling"], "in_general": "One step of many-body perturbation theory corrects the band edges, usually r²SCAN's. With elements beyond Ni, each then moves as spin–orbit coupling moves it in r²SCAN. Excitons and phonons are left out. On 23 heavy-atom crystals it missed measured gaps by 0.2 eV on average and 0.9 at worst, mostly too wide. Beyond those, CsF's was 0.8 too narrow. Copper's filled d levels make gaps about 1 eV too narrow, probably partly because our basis is incomplete. The DFT code calculates the quasiparticle levels, and r²SCAN's with and without the coupling. Our own scripts extrapolate the first in plane waves and k-points, interpolate them onto the crystal's denser bands, and add the coupling's effect.", "caveats": ["No parameter was fitted to measurement, but r²SCAN is G₀W₀'s usual start here because it came nearest to measured gaps in tests, which may have included this crystal."]}, "notes": ["G₀W₀ from r²SCAN, by the DFT code, on the structure that r²SCAN+rVV10 relaxed in the DFT code, with the screening's full dependence on frequency and without phonons. Each band edge is then moved as spin–orbit coupling moves it in r²SCAN."], "structure": {"cell": {"a": 5.84, "c": 11.715}, "sites": [["Zn", "4a", 0, 0, 0], ["Sn", "4b", 0, 0, 0.5], ["As", "8d", 0.2262, 0.25, 0.125]], "relaxed_in": "r²SCAN+rVV10", "starting_structure": "a measured one from the Crystallography Open Database"}, "values": {"band_gap_by_G₀W₀_plus_r²SCAN's_shift_by_spin–orbit_coupling_in_eV": 0.58, "least_direct_gap_by_G₀W₀_plus_r²SCAN's_shift_by_spin–orbit_coupling_in_eV": 0.58, "excess_of_the_least_direct_gap_over_the_band_gap_by_G₀W₀_plus_r²SCAN's_shift_by_spin–orbit_coupling_in_eV": 0}, "notes_on_the_results": {"notes": ["Band gap in G₀W₀, with spin–orbit coupling: 0.58 eV, direct, at Γ. Without the coupling the band gap is 0.68 eV. The steps and the error that follow are of that gap.", "In r²SCAN without rVV10, G₀W₀'s two edge states lie 0.39 eV apart. With bare exact exchange in place of r²SCAN's exchange and correlation they would lie 5.3 eV apart, so screening takes back 4.6 eV. The quasiparticles' weights Z are 0.74 at the top and 0.75 at the bottom.", "Convergence: 75 k-points, with the screening and the empty bands cut off at 100 eV, give an unconverged 0.75 eV. Extrapolating the mesh, from 32 and 75 points, changes that by +0.03 eV. Extrapolating the basis, by runs with harder PAW files and cutoffs of up to 260 eV on a coarser mesh, and by a remainder that is fitted to higher cutoffs in small cells, changes it by −0.10 eV. The numerical error is about ±0.06 eV, mostly from the basis.", "With the coupling, r²SCAN's least direct gap is 0.29 eV. Its bands are taken not to be inverted, since the states on the gap's two sides don't exchange their weights on the elements."], "on_the_method": {"caveats": ["The numerical error is about ±0.06 eV, mostly from the basis."], "uncertainty_of_the_calculation": {"band gap": "0.06 eV"}}}, "run_times": {"this_calculation": ["G₀W₀@r²SCAN quasiparticle energies with their ground state, 4 runs (8 atoms): from 40 s (4 k-points, 510 bands, 100 eV screening cutoff) to 4.9 min (32 k-points, 510 bands, 100 eV screening cutoff) on 4 vCPUs (Intel Xeon), summing to 10 min.", "G₀W₀@r²SCAN quasiparticle energies with their ground state, 2 runs (8 atoms): 6.5 min (75 k-points, 510 bands, 100 eV screening cutoff) and 11 min (4 k-points, 1,974 bands, 260 eV screening cutoff) on 16 vCPUs (Intel Xeon).", "r²SCAN+rVV10 single point with band energies, 2 runs (8 atoms, 147 k-points): 14 s (bands at 1 k-point) and 17 s (bands at 11 k-points) on 4 vCPUs (Intel Xeon).", "r²SCAN single point, 2 runs (8 atoms): 10 s (75 k-points) and 15 s (200 k-points) on 4 vCPUs (Intel Xeon).", "r²SCAN single point with band energies, 5 runs (8 atoms): from 8 s (147 k-points, bands at 1 k-point) to 28 s (147 k-points, bands at 70 k-points) on 4 vCPUs (Intel Xeon), summing to 67 s.", "r²SCAN+SOC single point with band energies (8 atoms, 75 k-points, with a search for the band edges over many further k-points): 2.2 min on 16 vCPUs (Intel Xeon).", "r²SCAN+SOC single point with band energies (8 atoms, 75 k-points, bands at 6 k-points): 47 s on 4 vCPUs (Intel Xeon).", "Together these used 6.2 vCPU-hours."]}}